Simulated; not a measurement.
{"formula": "ScAu2Al", "space_group": "P6_3/mmc", "property": "plasma frequency and Fermi velocity", "method": {"name": "r²SCAN", "program": "The DFT code and BoltzTraP2 26.3.1", "known_error": "In our tests on 28 metals, its plasma frequencies missed the measured ones by 13% in the median and were mostly too high, most of all in the magnets Fe and FeSn, at 1.7 and 2.6 times the measured."}, "notes": ["BoltzTraP2 interpolated the bands from 135 irreducible k-points. The sums over the Fermi surface are at 300 K, without spin–orbit coupling. The plasma frequency is Drude's, unscreened. All electrons are taken to have one mean free path λ, which isn't calculated. Correlations that make electrons heavier are left out."], "values": {"plasma_frequency_eV": 4.07, "rms_fermi_velocity_1e5_m_per_s": 4.78, "resistivity_times_mean_free_path_1e-16_ohm_m2": 15.5, "lowest_plasma_frequency_eV": 3.39, "highest_plasma_frequency_eV": 4.37, "resistivity_times_mean_free_path_along_best_axis_1e-16_ohm_m2": 14.3, "resistivity_times_mean_free_path_along_worst_axis_1e-16_ohm_m2": 18.8}, "structure": {"cell": {"a": 4.421, "c": 8.645}, "sites": [["Sc", "2c", "1/3", "2/3", 0.25], ["Au", "4f", "1/3", "2/3", 0.5862], ["Al", "2a", 0, 0, 0]], "relaxed_in": "r²SCAN", "starting_structure": "a calculated one from the Open Quantum Materials Database"}, "ground_state": {"method": "r²SCAN", "program": "dft", "energy_above_hull_meV_per_atom": 9, "magnetic_order": "none"}, "notes_on_the_results": {"notes": ["The plasma frequency is 4.37 eV in the ab plane and 3.39 along c, with a root mean square of 4.07. On their own k-mesh, these sums have 0.51 states per eV and atom at the Fermi level.", "The resistivity times λ is 14.3 × 10⁻¹⁶ Ω m² in the ab plane and 18.8 along c, with a harmonic mean of 15.5."]}, "run_times": {"this_property": ["r²SCAN single point with band energies, 2 runs (8 atoms, 405 k-points): 14 s (bands at 64 k-points) and 18 s (bands at 135 k-points) on 4 vCPUs (AMD EPYC).", "r²SCAN single point with band energies (8 atoms, 405 k-points, bands at 320 k-points): 8 s on 16 vCPUs (AMD EPYC).", "BoltzTraP2, band interpolation and Boltzmann transport, 2 runs (8 atoms, 6 bands): 5 s (135 irreducible k-points) and 7 s (64 irreducible k-points) on 4 vCPUs (AMD EPYC).", "Together these used 5.1 vCPU-minutes."]}}